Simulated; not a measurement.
{"formula": "Pu7AsCl12", "space_group": "R-3", "property": "electric field gradients and quadrupole couplings", "method": {"name": "r²SCAN+U (U = 1 eV on Pu)", "program": "dft", "known_error": "In our tests on 74 crystals, none a known magnet or with a U, 83 quadrupole couplings lay typically 10% from the measured ones, but small ones can be far off, and in four salts with nearly degenerate d orbitals Fe's Mössbauer splittings were mostly 1.6 to 3 times too large."}, "notes": ["The gradients are for atoms at rest. Vzz is the tensor's principal value of largest size. A coupling is the size of eQVzz/h, for the isotope's tabulated quadrupole moment Q (Stone, IAEA, INDC(NDS)-0833, 2021). A site's number counts its element's sites in the structure's order.", "Spin–orbit coupling is left out, which can move the gradients at and beside Pu. In our tests it moved some heavy elements' by next to nothing, and Bi's in Bi₂Se₃ by over half.", "The gradients are those of the magnetic state, whose order, uneven filling of the orbitals or slight distortion can give a site a gradient or an asymmetry that the structure's symmetry forbids. Where it makes a site's atoms differ, the largest is given. An NQR line leaves out the hyperfine field of that order, which would split it.", "The remaining notes are on the crystal's structure and ground state.", "The ground state's moments on plutonium are the spins alone, without the orbital moments that spin–orbit coupling brings. The real moments on plutonium, and their order, may be quite different, and in many such metals they vanish.", "r²SCAN+U can choose the wrong magnetic order, or give one to a crystal that really has none."], "caution": "Some of these results are doubtful; see the notes after them.", "structure": {"cell": {"a": 14.917, "c": 10.36}, "sites": [["Pu", "3a", 0, 0, 0], ["Pu", "18f", 0.0362, 0.1771, 0.3376], ["As", "3b", 0, 0, 0.5], ["Cl", "18f", 0.0279, 0.5797, 0.1548], ["Cl", "18f", 0.0353, 0.1642, 0.8263]], "relaxed_in": "r²SCAN+U (U = 1 eV on Pu)", "starting_structure": "a calculated one from the Alexandria database"}, "values": {"sites": {"Pu1": {"Vzz_1e21_V_per_m2": null}, "Pu2": {"Vzz_1e21_V_per_m2": null}, "As": {"Vzz_1e21_V_per_m2": 0.81, "asymmetry": 0.0, "isotope": "75As", "quadrupole_coupling_size_MHz": 6.09, "highest_NQR_line_MHz": 3.05}, "Cl1": {"Vzz_1e21_V_per_m2": -4.01, "asymmetry": 0.76, "Vzz_axis": "at 88° to its shortest bond (to Pu)", "isotope": "35Cl", "quadrupole_coupling_size_MHz": 7.93, "highest_NQR_line_MHz": 4.33}, "Cl2": {"Vzz_1e21_V_per_m2": -1.02, "asymmetry": 0.27, "Vzz_axis": "at 50° to its shortest bond (to Pu)", "isotope": "35Cl", "quadrupole_coupling_size_MHz": 2.01, "highest_NQR_line_MHz": 1.02}}}, "ground_state": {"method": "r²SCAN+U", "program": "dft", "energy_above_hull_meV_per_atom": 36, "magnetic_order": "ferromagnetic"}, "notes_on_the_results": {"notes": ["In 10²¹ V/m², Vzz comes out as −7.43 (asymmetry 0.00) at Pu1 and −15.8 (asymmetry 0.43) at Pu2. That isn't given as a value, since the f shell may be partly filled, and this calculation can't be relied on for which of its orbitals are filled.", "By Löwdin's projections, Cl1's p orbital along the axis of Vzz holds 1.85 electrons, and the two across it 1.77 each on average; Cl2's p orbital along the axis of Vzz holds 1.81 electrons, and the two across it 1.78 each on average. These counts move charge from anions to cations, so they compare only between sites with like neighbours, and to about 0.03 electron. In our tests an imbalance of under 0.2 electron followed the gradient poorly.", "At As, a coarser mesh of k-points may change the gradient by up to a quarter, or by 0.04 × 10²¹ V/m² where it is small.", "The remaining notes are on the crystal's structure and ground state.", "The lowest calculated mixture of competing phases rests on the fitted energy of Pu, with which that metal's compounds can be off by 1 eV for each of its atoms. Alloys and other metal-rich compounds of Pu are left out in r²SCAN+U, and one of them might lower the mixture.", "The electrons with a U may settle in several states, and this is the lowest that a search found in this cell.", "The crystal comes out as a metal with its U, which suits insulators: a U favours moments, and an order of charges or orbitals that would open a gap can be missed.", "Spin–orbit coupling takes the ground state's density of states at the Fermi level from 0.37 to 0.73 per eV per atom. So large a change may come from a sharp peak, and is then unreliable."]}, "run_times": {"this_property": ["r²SCAN+U single point with electric field gradients, 2 runs (20 atoms, spin-polarised): 5.0 min (162 k-points) and 11 min (7×7×7 k-mesh) on 16 vCPUs (Intel Xeon).", "r²SCAN+U single point (20 atoms, 160 k-points, spin-polarised): 7.0 min on 16 vCPUs (Intel Xeon).", "Together these used 6.1 vCPU-hours."]}}